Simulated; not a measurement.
{"formula": "C28H16Cd2N4O8", "space_group": "P-1", "property": "relaxed structure and formation energy", "method": {"name": "r²SCAN+rVV10", "program": "dft", "known_error": "On molecular and organic crystals with hydrogen in our tests, none with a Hubbard U, it put 14 formation energies 0.1 eV per atom below their measured enthalpies, and made volumes 5% too small, on average. Its competing phases and elements may have used any of our builds. Put on one zero, their energies agreed within 0.13 meV per atom in nine of ten, but about one magnetic run in fifty ended in another state."}, "notes": ["The hull is built from a list of measured and predicted phases of these elements, in the same method. Most of those were relaxed by a learned potential and then loosely by DFT, which in a few left the potential's cell as it was.", "The formation energy leaves out zero-point energy, which matters with so much hydrogen.", "An organic compound can lie far above the hull and still keep, since its bonds change only over high barriers.", "The groups are judged by their atoms' distances, and leave out bonds to metals.", "A label such as N1 counts that element's sites, in the structure's order.", "The formation energy is relative to N₂ molecules, H₂ molecules, hcp Cd, graphite and O₂ molecules.", "Our list of phases has no other structure of this formula, so none was compared.", "The gap in r²SCAN+rVV10 is typically 20 to 30% too narrow, by our tests."], "caution": "Some of these results are doubtful; see the notes after them.", "structure": {"cell": {"a": 7.612, "b": 9.493, "c": 9.902, "alpha": 102.28, "beta": 74.65, "gamma": 67.2}, "sites": [["N", "2i", 0.0823, 0.1822, 0.1285], ["N", "2i", 0.2766, 0.0321, 0.2249], ["H", "2i", -0.0025, 0.0255, 0.2293], ["H", "2i", 0.1103, 0.2724, 0.8908], ["H", "2i", 0.1699, 0.5686, 0.169], ["H", "2i", 0.3188, 0.7236, 0.7225], ["H", "2i", 0.3084, 0.5199, 0.5125], ["H", "2i", 0.2656, 0.2964, 0.0556], ["H", "2i", 0.3978, 0.4343, 0.2149], ["H", "2i", 0.4925, 0.889, 0.8194], ["Cd", "2i", 0.3496, 0.9289, 0.3968], ["C", "2i", 0.0341, 0.6275, 0.4714], ["C", "2i", 0.0456, 0.6919, 0.0367], ["C", "2i", 0.0819, 0.7586, 0.4382], ["C", "2i", 0.0851, 0.7359, 0.9112], ["C", "2i", 0.1048, 0.0724, 0.1988], ["C", "2i", 0.1415, 0.3831, 0.5367], ["C", "2i", 0.1725, 0.5104, 0.5081], ["C", "2i", 0.2082, 0.6004, 0.0706], ["C", "2i", 0.2866, 0.6919, 0.8222], ["C", "2i", 0.2487, 0.2128, 0.1098], ["C", "2i", 0.3083, 0.2622, 0.5676], ["C", "2i", 0.3666, 0.1198, 0.1706], ["C", "2i", 0.4136, 0.5507, 0.9822], ["C", "2i", 0.4474, 0.6009, 0.8585], ["O", "2i", 0.0463, 0.1306, 0.5885], ["O", "2i", 0.254, 0.7451, 0.4366], ["O", "2i", 0.3105, 0.2914, 0.696], ["O", "2i", 0.4549, 0.1391, 0.4546]], "relaxed_in": "r²SCAN+rVV10", "before_relaxation": {"source": "a measured one from the Crystallography Open Database", "space_group": "P-1", "cell": {"a": 7.669, "b": 9.587, "c": 10.357, "alpha": 89.12, "beta": 69.86, "gamma": 67.53}, "sites": [["N", "2i", 0.0986, 0.201, 0.1195], ["N", "2i", 0.2861, 0.0635, 0.2309], ["H", "2i", 0.0104, 0.0728, 0.2618], ["H", "2i", 0.0629, 0.2307, 0.8813], ["H", "2i", 0.2123, 0.6233, 0.1725], ["H", "2i", 0.2714, 0.6489, 0.7233], ["H", "2i", 0.2936, 0.5135, 0.4994], ["H", "2i", 0.313, 0.2808, 0.0067], ["H", "2i", 0.455, 0.4994, 0.2216], ["H", "2i", 0.4812, 0.8724, 0.8673], ["Cd", "2i", 0.3498, 0.9512, 0.4082], ["C", "2i", 0.031, 0.6343, 0.4725], ["C", "2i", 0.0606, 0.7138, 0.048], ["C", "2i", 0.074, 0.7743, 0.4417], ["C", "2i", 0.077, 0.7176, 0.9158], ["C", "2i", 0.1118, 0.1056, 0.2139], ["C", "2i", 0.1474, 0.375, 0.5269], ["C", "2i", 0.1751, 0.5079, 0.4997], ["C", "2i", 0.2276, 0.6271, 0.0796], ["C", "2i", 0.2568, 0.6427, 0.8158], ["C", "2i", 0.277, 0.2205, 0.0733], ["C", "2i", 0.3166, 0.2473, 0.5537], ["C", "2i", 0.3898, 0.1356, 0.1431], ["C", "2i", 0.4111, 0.548, 0.9822], ["C", "2i", 0.422, 0.5557, 0.8496], ["O", "2i", 0.0568, 0.1104, 0.58], ["O", "2i", 0.2433, 0.7641, 0.438], ["O", "2i", 0.3259, 0.2481, 0.671], ["O", "2i", 0.4531, 0.1495, 0.4509]]}}, "values": {"formation_energy_eV_per_atom": -0.277, "energy_above_hull_meV_per_atom": 205, "cohesive_energy_eV_per_atom": 5.41, "band_gap_eV": 2.81, "gap_is_direct": false, "least_direct_gap_eV": 2.86, "density_g_per_cm3": 2.13, "volume_Å3_per_atom": 10.25, "magnetic_order": "none", "covalent_groups_of_non_metals_per_formula_unit": {"C18H14N4": 1, "C10H2O8": 1}, "dimensions_of_bonding": 3, "is_polar": false, "nearest_neighbours_Å": {"H–C": 1.08, "C–O": 1.25, "N–C": 1.33, "C–C": 1.36, "Cd–O": 2.2}, "neighbours": {"N1": "3 C (1 at 1.35, 1 at 1.38 and 1 at 1.42 Å)", "N2": "2 C at 1.33 and 1.37 Å (107° apart) and 1 Cd at 2.23 Å", "H1, H2, H3, H4, H5, H6, H7 and H8": "1 C at 1.08 to 1.09 Å", "Cd": "5 O at 2.20 to 2.44 Å and 1 N at 2.23 Å", "C1, C6 and C13": "3 C at 1.39 to 1.50 Å", "C2, C7, C8, C9 and C14": "1 H at 1.08 to 1.09 Å and 2 C at 1.38 to 1.40 Å (C–C–C 119 to 122°)", "C3 and C11": "2 O at 1.25 to 1.28 Å (123 to 125° apart) and 1 C at 1.50 Å", "C4": "2 C at 1.39 Å and 1 N at 1.42 Å", "C5": "1 H at 1.08 Å and 2 N at 1.33 and 1.35 Å (N–C–N 110°)", "C10 and C12": "1 H at 1.08 Å, 1 C at 1.36 Å and 1 N at 1.37 to 1.38 Å (C–C–N 106 to 109°)", "O1, O2 and O3": "1 C at 1.25 to 1.26 Å and 1 Cd at 2.20 to 2.38 Å (C–O–Cd 91 to 121°)", "O4": "1 C at 1.28 Å and 2 Cd at 2.37 and 2.44 Å"}, "shortest_distances_of_other_pairs_Å": {"Cd–C": 2.7, "Cd–Cd": 3.86}, "lowest_mixture_of_other_formulas": [{"formula": "C", "share_of_atoms": 0.448}, {"formula": "NH4CH2O2N", "space_group": "Ibam", "share_of_atoms": 0.379, "formation_energy_eV_per_atom": -0.731, "structure_is_from": "the Materials Project"}, {"formula": "Cd(OH)2", "space_group": "Cm", "share_of_atoms": 0.172, "formation_energy_eV_per_atom": -1.19, "structure_is_from": "the Materials Project"}], "energy_above_that_mixture_meV_per_atom": 205}, "measured": ["The calculation began from the structure of COD 4505600 (Wen et al., Crystal Growth & Design, 2012, doi:10.1021/cg2016512)."], "notes_on_the_results": {"notes": ["DFT reaches this structure both by itself and after a learned potential has taken the relaxation's first steps. No distortion of lower symmetry was looked for, except any that an order of spins or orbitals brings, so the crystal may be unstable against one.", "The crystal's relaxation moved far from the starting structure.", "Its volume ends 9% smaller than in the measured structure from which it began.", "Through its 1 N and 5 O, Cd shares an edge with 1 Cd. That count leaves out C.", "No moments survive from a start with parallel spins.", "The band gap is indirect, from the zone-boundary point k = (0.5, 0.5, 0.5) to the zone-boundary point k = (0, 0.5, −0.5). The least direct gap lies at the zone-boundary point k = (0, 0.5, −0.5). Here k is in the reciprocal axes of the conventional cell."]}, "run_times": {"relaxation_and_ground_state": ["The learned potential PET-MAD, first guess at the structure, which DFT may not use (58 atoms): 54 s on 4 vCPUs (AMD EPYC).", "r²SCAN+rVV10 single point, 3 runs (58 atoms): from 17 s (18 k-points, spin-polarised) to 32 s (80 k-points) on 16 vCPUs (AMD EPYC), summing to 67 s.", "r²SCAN+rVV10 relaxation, 4 runs (58 atoms): from 12 s (12 k-points, 2 steps) to 71 s (18 k-points, 14 steps) on 16 vCPUs (AMD EPYC), summing to 2.2 min.", "r²SCAN+rVV10 single point with band energies, 3 runs (58 atoms, 3×3×3 k-mesh): from 19 s (bands at 15 k-points) to 44 s (bands at 94 k-points) on 16 vCPUs (AMD EPYC), summing to 91 s.", "Together these used 82 vCPU-minutes."]}}